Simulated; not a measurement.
{"formula": "Be2Ge2As3P", "space_group": "C2", "property": "point defect", "of": {"defect": "As on P's site"}, "method": {"name": "r²SCAN supercell at one k-point, searched from several starting structures in PBEsol, corrected for its size, and set against HSE06's band edges", "program": "VASP 6.6.1, with our DFT code for the band edges and the permittivity, and pydefect 0.10.1 for the correction", "known_error": "This sort of defect wasn't checked systematically, but donors' levels deeper than 0.1 eV were 0.4 eV from measured ones on average, and anion vacancies' 0.6 eV; formation energies were 0.5 eV off for Schottky and Frenkel pairs, nearly all in halides, and a like calculation of neutral oxygen vacancies was 0.8 eV off."}, "notes": ["Charges from +2 to −2 were calculated, in a supercell of 48 atoms whose images lie 10.0 Å apart. There, at one mean-value k-point, away from Γ, VASP relaxed 13 defect structures with PBEsol, and then, with r²SCAN, the best at each charge that the defect held. A relaxation stops, often at its first step in the second functional, once it is predicted to gain under 4 meV more in the first or 8 meV in the second, and that gain is counted. One that runs out of steps may have up to 50 meV left. The size correction (after Kumagai and Oba) uses a static permittivity of 11.7 to 12.0 by axis.", "An electron that might trap itself beside it wasn't sought. Only the nearest neighbours are listed, so longer bonds may be left out."], "structure": {"cell": {"a": 11.984, "b": 5.35, "c": 5.342, "beta": 116.46}, "sites": [["Be", "4c", 0.1216, 0, 0.8631], ["Ge", "4c", 0.1235, 0.4864, 0.379], ["As", "2a", 0, 0.7696, 0], ["As", "4c", 0.2501, 0.2428, 0.2199], ["P", "2b", 0, 0.2189, 0.5]], "relaxed_in": "r²SCAN", "starting_structure": "a calculated one from the Open Quantum Materials Database"}, "values": {"host_band_gap_eV": 1.33, "stable_charges": [0], "transition_levels": [], "formation_energy_with_fermi_level_at_valence_band_top_eV": {"0": -0.02}, "formation_energy_with_fermi_level_in_mid_gap_eV": -0.02, "growth_for_these_energies": {"favours_the_defect": "most", "chemical_potentials_from_elements_at_0_K_eV": {"As": -0.01, "P": -0.21}, "in_equilibrium_with": ["solid BeGeAs₂ from the Materials Project"]}}, "ground_state": {"method": "r²SCAN", "program": "our DFT code", "energy_above_hull_meV_per_atom": 3, "magnetic_order": "none"}, "notes_on_the_results": {"notes": ["Aligned by the mean electrostatic potential, HSE06's valence-band top lies 0.21 eV below r²SCAN's, and its conduction-band bottom 0.18 eV above r²SCAN's, whose gap is 0.94 eV with the supercell's settings. Unless it is said below, a deep level stays put while those edges move, so its depth changes by that edge's shift.", "The defect is neutral at every Fermi level, with no level in the gap.", "At a charge of 0, it has 2 Be at 2.24 Å and 2 Ge at 2.43 Å, where P had 2 Be at 2.18 Å and 2 Ge at 2.35 Å.", "These energies put the crystal 3 meV per atom above its competing phases of other formulas, which is within the functional's error, so it is taken as level with them, which narrows the chemical potentials' range or fixes them.", "When neutral it costs about nothing, so it mixes freely with the host.", "The remaining notes are on the crystal's structure and ground state.", "At its size, the gap in r²SCAN is typically 20 to 40% too narrow, by our tests, and can be under half the real one."]}, "run_times": {"this_property": ["Our DFT code, r²SCAN single point (8 atoms, 60 k-points): 11 s on 4 vCPUs (AMD EPYC).", "Our DFT code, HSE06 single point with band energies (8 atoms, 5×5×5 k-mesh, bands at 3 k-points): 99 s on 16 vCPUs (AMD EPYC).", "Our DFT code, r²SCAN single point with band energies (8 atoms, 135 k-points, bands at 4 k-points): 16 s on 4 vCPUs (AMD EPYC).", "Our DFT code, r²SCAN DFPT Γ-point phonons, permittivity and Born charges with their ground state (8 atoms, 128 k-points, 432-point k-mesh for the density and further k-points of its own for the field's response): 1.8 min on 16 vCPUs (AMD EPYC).", "pydefect, finite-size charge corrections, 12 runs: 2 to 3 s each on 4 vCPUs (AMD EPYC), summing to 32 s.", "Its runs, timed or not, include those on the perfect crystal, and any on an element, but not those behind its hull of competing phases."]}}